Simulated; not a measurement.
{"formula": "Sr2Pt4AgSi3", "space_group": "P-4m2", "property": "orbital make-up of the electronic states", "method": {"name": "r²SCAN, with Löwdin's projections of the states", "program": "our DFT code", "known_error": "In our tests on 61 crystals, our DFT code and VASP agreed within 0.05 eV on a centre and 1 point on a share nine times in ten, but another choice of orbitals often changes a share by 10 to 60% of itself, and typically moves a centre by 0.1 eV, or by 0.3 for an early metal's d and 0.7 for a metal's p."}, "notes": ["Our DFT code projects the states on free atoms' orbitals, made orthogonal by Löwdin's method, and our own script averages over energy, so counts and shares are approximate.", "A shell's centre is the mean energy of the middle 80% of its filled states, over all its element's atoms, and its marks are the means around their 10% and 90% points. Its count includes its share of the bonds, so a formally empty shell has one too.", "Energies are from the Fermi level, and states are counted down to −12 eV, or −17 for Si 3p. A shell may have gaps between its marks, so its centre is a mean and needn't be a level. Weight in a distant band can pull a mark far out, and the centre too.", "Densities of states are of both spins, and are converged to about 5%, except beside narrow peaks and in dips. Those at the Fermi level are averaged over about 0.1 eV, so beside a steep edge they take in its tail.", "The rest of the states lies in shells that aren't named, such as most elements' outer s, or in no orbital, as between the atoms. Most metals' empty p shells aren't projected on, so their neighbours' counts and shares take in part of that weight.", "The empty d shell of Sr is projected on for the shares, and not for the counts.", "The d shell of Sr is wide enough to take in part of the neighbours' states, so its weight at the Fermi level can be too high.", "These states are calculated without spin–orbit coupling, which would split Pt 5d."], "structure": {"cell": {"a": 4.378, "c": 9.973}, "sites": [["Sr", "2g", 0, 0.5, 0.2531], ["Pt", "1a", 0, 0, 0], ["Pt", "1b", 0.5, 0.5, 0], ["Pt", "2g", 0, 0.5, 0.6473], ["Ag", "1c", 0.5, 0.5, 0.5], ["Si", "1d", 0, 0, 0.5], ["Si", "2g", 0, 0.5, 0.8833]], "relaxed_in": "r²SCAN", "starting_structure": "a calculated one from the Alexandria database"}, "values": {"filled_shells": {"Pt 5d": {"electrons_per_atom": 9.1, "centre_eV": -3.78, "lower_mark_eV": -5.7, "upper_mark_eV": -1.9}, "Ag 4d": {"electrons_per_atom": 9.8, "centre_eV": -4.98, "lower_mark_eV": -5.9, "upper_mark_eV": -2.5}, "Si 3p": {"electrons_per_atom": 3.0, "centre_eV": -3.83, "lower_mark_eV": -6.3, "upper_mark_eV": -0.5}}, "states_at_the_fermi_level_per_eV_per_atom": 0.47, "mean_states_per_eV_per_atom_in_ranges_from_the_fermi_level": {"−1.5 to 0 eV": 0.4, "−0.3 to 0 eV": 0.47, "0 to 0.3 eV": 0.48, "0 to 1.5 eV": 0.38}, "shares_at_the_fermi_level_percent": {"Si 3p": 36, "Pt 5d": 28, "Sr 4d": 17, "Ag 4d": 2, "the rest": 17}, "states_at_the_fermi_level_per_eV_per_atom_of_its_element": {"Sr 4d": 0.41, "Pt 5d": 0.33, "Ag 4d": 0.086, "Si 3p": 0.56}}, "ground_state": {"method": "r²SCAN", "program": "our DFT code", "energy_above_hull_meV_per_atom": 87, "magnetic_order": "none"}, "notes_on_the_results": {"notes": ["Within 1.5 eV of the Fermi level the density of states, per eV and atom and averaged over about 0.1 eV, is highest (0.50) at the lower end of that range. Within 1.5 eV of the Fermi level it is lowest (0.26) at −1.25 eV."]}, "run_times": {"this_property": ["Our DFT code, r²SCAN single point with density of states, 2 runs (10 atoms, 256 k-points, 1,575-point k-mesh for the density of states): 27 to 28 s each on 16 vCPUs (AMD EPYC).", "Of these, the runs added for the analysis of the shells (methods run: r²SCAN) used 7.5 vCPU-minutes.", "Of these, the runs added for the analysis of the Fermi level (methods run: r²SCAN) used 7.2 vCPU-minutes.", "A calculation may also rest on runs that weren't added for it."]}}